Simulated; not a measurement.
{"formula": "TiCrGe", "space_group": "P-62m", "property": "electric field gradients and quadrupole couplings", "method": {"name": "r²SCAN", "program": "dft", "known_error": "In our tests on 74 crystals, none a known magnet or with a U, 83 quadrupole couplings lay typically 10% from the measured ones, but small ones can be far off, and in four salts with nearly degenerate d orbitals Fe's Mössbauer splittings were mostly 1.6 to 3 times too large."}, "notes": ["The gradients are for atoms at rest. Vzz is the tensor's principal value of largest size. A coupling is the size of eQVzz/h, for the isotope's tabulated quadrupole moment Q (Stone, IAEA, INDC(NDS)-0833, 2021). A site's number counts its element's sites in the structure's order.", "The gradients are those of the magnetic state, whose order, uneven filling of the orbitals or slight distortion can give a site a gradient or an asymmetry that the structure's symmetry forbids. Where it makes a site's atoms differ, the largest is given. An NQR line leaves out the hyperfine field of that order, which would split it.", "The remaining notes are on the crystal's structure and ground state.", "r²SCAN puts the magnetic metals Cr, Fe and Co too low in energy beside many of their compounds, so one that has been made can seem unstable, most of all where that element is among its competing phases.", "r²SCAN can give a metal moments that are too large, or that the real one lacks, and can choose the wrong order."], "caution": "Some of these results are doubtful; see the notes after them.", "values": {"sites": {"Ti": {"Vzz_1e21_V_per_m2": -1.95, "asymmetry": 0.75, "Vzz_axis": "at right angles to c (towards a neighbouring Ge)", "isotope": "49Ti", "quadrupole_coupling_size_MHz": 11.6, "highest_NQR_line_MHz": 2.35}, "Cr": {"Vzz_1e21_V_per_m2": 1.11, "asymmetry": 0.49, "isotope": "53Cr", "quadrupole_coupling_size_MHz": 4.01, "highest_NQR_line_MHz": 2.09}, "Ge1": {"Vzz_1e21_V_per_m2": -4.82, "asymmetry": 0.0, "isotope": "73Ge", "quadrupole_coupling_size_MHz": 22.8, "highest_NQR_line_MHz": 3.81}, "Ge2": {"Vzz_1e21_V_per_m2": 2.85, "asymmetry": 0.0, "isotope": "73Ge", "quadrupole_coupling_size_MHz": 13.5, "highest_NQR_line_MHz": 2.25}}}, "structure": {"cell": {"a": 6.636, "c": 3.554}, "sites": [["Ti", "3f", 0.4109, 0, 0], ["Cr", "3g", 0.749, 0, 0.5], ["Ge", "1a", 0, 0, 0], ["Ge", "2d", "1/3", "2/3", 0.5]], "relaxed_in": "r²SCAN", "starting_structure": "a calculated one from the Open Quantum Materials Database"}, "ground_state": {"method": "r²SCAN", "program": "dft", "energy_above_hull_meV_per_atom": 8, "magnetic_order": "ferrimagnetic"}, "notes_on_the_results": {"notes": ["At Cr, Ge1 and Ge2, a coarser mesh of k-points may change the gradient by up to a quarter, or by 0.04 × 10²¹ V/m² where it is small."]}, "run_times": {"this_property": ["r²SCAN single point with electric field gradients, 2 runs (9 atoms, spin-polarised): 61 s (1,800 k-points) and 92 s (3,381 k-points) on 16 vCPUs (AMD EPYC)."]}}